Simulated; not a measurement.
{"formula": "Cs4UO2(CO3)3", "space_group": "C2/c", "property": "electric field gradients and quadrupole couplings", "method": {"name": "r²SCAN", "program": "dft", "known_error": "In our tests on 74 crystals, 83 quadrupole couplings of various elements lay typically 10% from the measured ones, and within 25% four times in five, though small ones can be far off."}, "notes": ["The gradients are for atoms at rest. Vzz is the tensor's principal value of largest size. A coupling is the size of eQVzz/h, for the isotope's tabulated quadrupole moment Q (Stone, IAEA, INDC(NDS)-0833, 2021). A site's number counts its element's sites in the structure's order. The gradients are calculated with harder PAW data than usual, which can change the gradients at elements other than U by about a tenth.", "Spin–orbit coupling is left out, which can move the gradients at and beside U. In our tests it moved some heavy elements' by next to nothing, and Bi's in Bi₂Se₃ by over half.", "The remaining notes are on the crystal's structure and ground state.", "Where empty 5f levels set the gap, that in r²SCAN can be far narrower than a hybrid functional's, and we haven't tested it against measurement.", "With spin–orbit coupling a gap in r²SCAN is usually too narrow, so it needn't be nearer the real one than the gap without."], "caution": "Some of these results are doubtful; see the notes after them.", "structure": {"cell": {"a": 11.592, "b": 9.636, "c": 12.979, "beta": 93.67}, "sites": [["Cs", "8f", 0.1073, 0.1727, 0.0394], ["Cs", "8f", 0.1855, 0.3325, 0.3461], ["U", "4e", 0, 0.685, 0.25], ["C", "4e", 0, 0.9847, 0.25], ["C", "8f", 0.1151, 0.4609, 0.5933], ["O", "4e", 0, 0.115, 0.25], ["O", "8f", 0.038, 0.0888, 0.6747], ["O", "8f", 0.0579, 0.4742, 0.1622], ["O", "8f", 0.0923, 0.3282, 0.5865], ["O", "8f", 0.1435, 0.3152, 0.8158], ["O", "8f", 0.1877, 0.4808, 0.0407]], "relaxed_in": "r²SCAN", "starting_structure": "a calculated one from the Materials Project"}, "values": {"sites": {"Cs1": {"Vzz_1e21_V_per_m2": 5.76, "asymmetry": 0.9, "isotope": "133Cs", "quadrupole_coupling_size_MHz": 0.477, "highest_NQR_line_MHz": 0.093}, "Cs2": {"Vzz_1e21_V_per_m2": 9.55, "asymmetry": 0.69, "isotope": "133Cs", "quadrupole_coupling_size_MHz": 0.792, "highest_NQR_line_MHz": 0.161}, "U": {"Vzz_1e21_V_per_m2": 92.3, "asymmetry": 0.0, "Vzz_axis": "towards a neighbouring O"}, "C1": {"Vzz_1e21_V_per_m2": 3.95, "asymmetry": 0.33}, "C2": {"Vzz_1e21_V_per_m2": 3.86, "asymmetry": 0.38}, "O1": {"Vzz_1e21_V_per_m2": -11.8, "asymmetry": 0.77, "isotope": "17O", "quadrupole_coupling_size_MHz": 7.33, "highest_NQR_line_MHz": 2.01}, "O2": {"Vzz_1e21_V_per_m2": 10.1, "asymmetry": 0.52, "isotope": "17O", "quadrupole_coupling_size_MHz": 6.27, "highest_NQR_line_MHz": 1.8}, "O3": {"Vzz_1e21_V_per_m2": 10.3, "asymmetry": 0.63, "isotope": "17O", "quadrupole_coupling_size_MHz": 6.36, "highest_NQR_line_MHz": 1.79}, "O4": {"Vzz_1e21_V_per_m2": 10.2, "asymmetry": 0.64, "isotope": "17O", "quadrupole_coupling_size_MHz": 6.31, "highest_NQR_line_MHz": 1.77}, "O5": {"Vzz_1e21_V_per_m2": 1.19, "asymmetry": 0.08, "isotope": "17O", "quadrupole_coupling_size_MHz": 0.737, "highest_NQR_line_MHz": 0.221}, "O6": {"Vzz_1e21_V_per_m2": -11.9, "asymmetry": 0.73, "isotope": "17O", "quadrupole_coupling_size_MHz": 7.38, "highest_NQR_line_MHz": 2.04}}}, "ground_state": {"method": "r²SCAN", "program": "dft", "energy_above_hull_meV_per_atom": 0, "magnetic_order": "none"}, "notes_on_the_results": {"notes": ["Where the asymmetry is near 1, Vzz's sign and axis say little."]}, "run_times": {"this_property": ["r²SCAN single point with electric field gradients (38 atoms, 75 k-points, 800 eV cutoff): 1.7 min on 16 vCPUs (AMD EPYC)."]}}